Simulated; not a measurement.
{"formula": "La3Pt2Zn4", "space_group": "C2/m", "property": "optical response and colour of a metal", "method": {"name": "r²SCAN", "program": "dft", "known_error": "In our tests on 21 metals, its reflectance near 633 nm missed the measured one by 4 percentage points in the median, but by 19 to 28 in copper, TiN and AuAl₂, and in an earlier test by 38 in VN."}, "notes": ["The spectrum is that of independent particles, without local fields or spin–orbit coupling. The free electrons' damping isn't calculated, but taken as 0.1 eV. The transitions between bands are smeared by 0.1 eV, and their lifetimes, which would smooth peaks and dips, are left out.", "A reflectance is a flat surface's at normal incidence, and the colour is that of its mirror reflection in daylight. They and ε are means over polarisations. The film is free-standing and has that mean ε, and the sunlight is AM1.5G. The sphere is far smaller than the wavelength, and a value for a range is a mean over photon energy. The dip is the lowest clear local minimum from 390 to 750 nm, and its place is only rough.", "r²SCAN misplaces the f levels of La, so the transitions from or to them are unreliable.", "The lowest plasmon is taken as the first energy at which ε₁ rises through zero with an ε₂ under 2, or under 5 if that zero is sharp. The strongest peak of energy loss can lie far higher. Over 8 eV ε₁ often grazes zero, so the plasmon can be many eV wide, and another zero could have counted. Its energy hasn't been tested against measurement."], "structure": {"cell": {"a": 11.195, "b": 4.43, "c": 8.65, "beta": 109.74}, "sites": [["La", "2a", 0, 0, 0], ["La", "4i", 0.3227, 0, 0.3449], ["Pt", "4i", 0.3925, 0, 0.7271], ["Zn", "4i", 0.0409, 0, 0.3786], ["Zn", "4i", 0.2763, 0, 0.945]], "relaxed_in": "r²SCAN", "starting_structure": "a calculated one from the Alexandria database"}, "values": {"unscreened_plasma_energy_of_free_electrons_eV": 3.97, "least_unscreened_plasma_energy_over_polarisations_eV": 3.45, "polarisation_of_plasmon_and_onset": "in the direction in which the crystal conducts best", "lowest_plasmon_eV": 12.05, "interband_onset_eV": null, "reflectance_percent": {"450 nm": 42, "550 nm": 59, "633 nm": 71, "650 nm": 72}, "permittivity_at_633_nm": {"ε1": -12, "ε2": 10}, "dip_in_reflectance": {"wavelength_nm": 410, "reflectance_percent": 37}, "interband_ε2": {"0.5 eV": 95, "0.75 eV": 65, "1 eV": 45, "1.25 eV": 31, "1.5 eV": 22, "2 eV": 9.3, "3 eV": 7.7, "5 eV": 5.9}, "plasmonic_quality_−ε1/ε2_at_633_nm": 1.1, "colour_CIELAB": {"L*": 82, "a*": 3, "b*": 18, "C*": 18}, "sunlight_absorbed_by_an_opaque_piece_percent": 33, "daylight_through_a_10_nm_film_percent": 42, "width_of_hyperbolic_range_eV": 0.0, "absorption_of_a_small_sphere_in_water_um2_per_um3": {"400 to 700 nm": 28, "700 to 1350 nm": 3.9}, "mean_interband_ε2_from_800_to_2500_nm": 48}, "ground_state": {"method": "r²SCAN", "program": "dft", "energy_above_hull_meV_per_atom": 18, "magnetic_order": "none"}, "notes_on_the_results": {"notes": ["The free electrons' plasma energy is 3.97 eV (4.3 along b, 4.1 at 27° from c and 3.4 at 47° from a). The plasmon is given for light polarised in the direction in which the crystal conducts best. With the transitions between bands, the lowest plasmon lies at 12.05 eV, where that polarisation's ε₁ rises through zero and ε₂, with the free electrons' part, is 0.82.", "Up to 8 eV, the mean ε₂ of the transitions between bands has a local peak of 9.2 at 3.4 eV. For light polarised in the direction in which the crystal conducts best, the ε₂ of the transitions between bands is already over 1 at 0.3 eV, the lowest energy that is looked at, so no onset is given. A clear window, in which it stays under 1 just above the plasmon, is looked for only where the plasmon lies under 5 eV.", "At 633 nm, depending on the polarisation, the reflectance runs from 69 to 75%, a contrast of 6 points.", "The absorption of a small sphere of it in water has no strong, clear peak between 0.5 and 5 eV, but rises to 77 μm² per μm³ by 5 eV. The sphere's plasmon needs ε₁ near −3.5 and a small ε₂.", "From 2.69 eV to 3.83 eV, ε₁ is negative for one polarisation and positive for another, and that is the widest of several such stretches. But to count as hyperbolic it has to be larger in size than ε₂ in both, and no such range is 0.05 eV wide. Within that stretch it comes nearest at 2.90 eV, where ε is −1.4 + 7.6i along b and 1.4 + 7.4i at 39° from a."]}, "run_times": {"this_property": ["r²SCAN single point with independent-particle optics (9 atoms, 288 k-points, 164 bands, k·p interpolation between the k-points): 4.2 min on 4 vCPUs (AMD EPYC)."]}}